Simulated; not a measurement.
{"series": "Capture at the (+3/+2) level of La_Al in α-Al₂O₃, alone and with a neighbouring defect", "what_changes": "the neighbour", "about": "These values are gathered from the members' own records, and the series may have further members that aren't given here. A pair of members is compared in the methods that have both. The methods disagree on it if two put it in opposite orders, each by more than any stated margin, and it's otherwise too close to tell if one is within that margin. Signs are counted likewise. A percentage is null where the mean size is within the margin. Agreement between methods doesn't show that they're right.", "quantities": [{"quantity": "the level above the valence band, in eV", "methods_and_checks": ["DFT, in supercells of 120 to 224 sites, with the screened hybrid HSE06, r²SCAN with 1/ε∞ of exact exchange (DD-r²SCAN), the middle-range hybrid HISS and plain r²SCAN. Each has its own band edges and its own curves, along the line between the two charges' minima. A small v is a vacancy. HSE06's levels passed their lab check, missing 55 measured ones, mostly in Si, Ge and GaN, by 0.13 eV on average (10% of the gap), while HISS's and r²SCAN's failed it. HSE06's differences within a host missed by 0.14 eV, nearly their own mean size, its only three in oxides were about 0.4 eV too shallow, and no gate oxide or silicon nitride was checked."], "members": [{"member": "La_Al–v_O", "note": "It's outside the gap in r²SCAN.", "HSE06": 0.23, "DD-r²SCAN": 1.31, "HISS": 0.76, "r²SCAN": -0.41}, {"member": "La_Al–H_i", "note": "Its own record has further notes. It's outside the gap in r²SCAN. The search for starts, in HSE06 or r²SCAN, met a state well under its own lowest La_Al–H_i(+3), at this charge or another, in which the host had rearranged further or another defect had formed. That state wasn't taken as a start. The search for starts, in HSE06 or r²SCAN, met a state well under its own lowest La_Al–H_i(+2), at this charge or another, in which the host had rearranged further or another defect had formed. That state wasn't taken as a start.", "HSE06": 0.06, "DD-r²SCAN": 1.08, "HISS": 0.53, "r²SCAN": -0.51}, {"member": "C_Al–La_Al", "note": "Its own record has further notes. It's outside the gap in r²SCAN. The search for starts, in HSE06 or r²SCAN, met a state well under its own lowest C_Al–La_Al(+3), at this charge or another, in which the host had rearranged further or another defect had formed. That state wasn't taken as a start.", "HSE06": 0.13, "DD-r²SCAN": 1.11, "HISS": 0.56, "r²SCAN": -0.45}, {"member": "C_O–La_Al", "note": "Its own record has further notes. In C_O–La_Al(+3), C has left its site. In C_O–La_Al(+2), C has left its site. Its +3 is a form that was reached from a neighbouring charge, 1.64 eV (20% of the gap) under the search's, and other members may have such a form uncounted. The search for starts, in HSE06 or r²SCAN, met a state well under its own lowest C_O–La_Al(+3), at this charge or another, in which the host had rearranged further or another defect had formed. That state wasn't taken as a start."}, {"member": "F_O–La_Al", "note": "Its own record has further notes. It's outside the gap in r²SCAN. The search for starts, in HSE06 or r²SCAN, met a state well under its own lowest F_O–La_Al(+3), at this charge or another, in which the host had rearranged further or another defect had formed. That state wasn't taken as a start. The search for starts, in HSE06 or r²SCAN, met a state well under its own lowest F_O–La_Al(+2), at this charge or another, in which the host had rearranged further or another defect had formed. That state wasn't taken as a start.", "HSE06": 0.05, "DD-r²SCAN": 1.07, "HISS": 0.52, "r²SCAN": -0.53}, {"member": "La_Al–Si_Al", "note": "Its own record has further notes. It's outside the gap in r²SCAN.", "HSE06": 0.1, "DD-r²SCAN": 1.12, "HISS": 0.57, "r²SCAN": -0.48}, {"member": "La_Al–Zn_Al", "note": "Its own record has further notes. It's outside the gap in r²SCAN. The search for starts, in HSE06 or r²SCAN, met a state well under its own lowest La_Al–Zn_Al(+3), at this charge or another, in which the host had rearranged further or another defect had formed. That state wasn't taken as a start. The search for starts, in HSE06 or r²SCAN, met a state well under its own lowest La_Al–Zn_Al(+2), at this charge or another, in which the host had rearranged further or another defect had formed. That state wasn't taken as a start.", "HSE06": 0.05, "DD-r²SCAN": 1.1, "HISS": 0.54}, {"member": "Ge_Al–La_Al", "note": "Its own record has further notes. It's outside the gap in r²SCAN.", "HSE06": 0.08, "DD-r²SCAN": 1.1, "HISS": 0.55, "r²SCAN": -0.49}, {"member": "La_Al–Zr_Al", "note": "Its own record has further notes. It's outside the gap in r²SCAN.", "HSE06": 0.09, "DD-r²SCAN": 1.1, "HISS": 0.55, "r²SCAN": -0.47}, {"member": "Hf_Al–La_Al", "note": "Its own record has further notes. It's outside the gap in r²SCAN.", "HSE06": 0.1, "DD-r²SCAN": 1.1, "HISS": 0.54, "r²SCAN": -0.47}]}, {"quantity": "the mean of the two charges' relaxation energies, in eV", "methods_and_checks": ["DFT, in supercells of 120 to 224 sites, with the screened hybrid HSE06, r²SCAN with 1/ε∞ of exact exchange (DD-r²SCAN), the middle-range hybrid HISS and plain r²SCAN. Each has its own band edges and its own curves, along the line between the two charges' minima. A small v is a vacancy. These missed their lab check: 20 in HSE06, mostly in GaN, were too large by 0.17 eV on average (53% of their mean), as an offset and not a factor, though changes within a host were good to 28%."], "members": [{"member": "La_Al–v_O", "note": "HSE06's and r²SCAN's rest on an extended curve.", "HSE06": 1.41, "DD-r²SCAN": 1.67, "HISS": 1.66, "r²SCAN": 1.05}, {"member": "La_Al–H_i", "note": "Its own record has further notes. HSE06's and r²SCAN's rest on an extended curve.", "HSE06": 1.31, "DD-r²SCAN": 1.68, "HISS": 1.65, "r²SCAN": 0.57}, {"member": "C_Al–La_Al", "note": "Its own record has further notes. r²SCAN's rests on an extended curve. In HSE06, DD-r²SCAN, HISS and r²SCAN C_Al–La_Al(+2) changes its electronic state on the way to the conduction band, probably as its remaining hole hops to the carrier's atom.", "HSE06": 1.29, "DD-r²SCAN": 1.66, "HISS": 1.63, "r²SCAN": 0.72}, {"member": "C_O–La_Al", "note": "Its own record has further notes. In C_O–La_Al(+3), C has left its site. In C_O–La_Al(+2), C has left its site. Its +3 is a form that was reached from a neighbouring charge, 1.64 eV (20% of the gap) under the search's, and other members may have such a form uncounted."}, {"member": "F_O–La_Al", "note": "Its own record has further notes. r²SCAN's rests on an extended curve.", "HSE06": 1.28, "DD-r²SCAN": 1.7, "HISS": 1.68, "r²SCAN": 0.64}, {"member": "La_Al–Si_Al", "note": "Its own record has further notes. HSE06's and r²SCAN's rest on an extended curve.", "HSE06": 1.43, "DD-r²SCAN": 1.7, "HISS": 1.67, "r²SCAN": 0.58}, {"member": "La_Al–Zn_Al", "note": "Its own record has further notes. HSE06's rests on an extended curve.", "HSE06": 1.29, "DD-r²SCAN": 1.67, "HISS": 1.64}, {"member": "Ge_Al–La_Al", "note": "Its own record has further notes. HSE06's and r²SCAN's rest on an extended curve.", "HSE06": 1.42, "DD-r²SCAN": 1.69, "HISS": 1.66, "r²SCAN": 0.58}, {"member": "La_Al–Zr_Al", "note": "Its own record has further notes. HSE06's and r²SCAN's rest on an extended curve.", "HSE06": 1.4, "DD-r²SCAN": 1.67, "HISS": 1.64, "r²SCAN": 0.58}, {"member": "Hf_Al–La_Al", "note": "Its own record has further notes. HSE06's and r²SCAN's rest on an extended curve.", "HSE06": 1.4, "DD-r²SCAN": 1.67, "HISS": 1.64, "r²SCAN": 0.58}]}, {"quantity": "the classical barrier to capturing a hole, in eV, where the level is in the gap and the curves give one under 2.5", "methods_and_checks": ["DFT, in supercells of 120 to 224 sites, with the screened hybrid HSE06, r²SCAN with 1/ε∞ of exact exchange (DD-r²SCAN), the middle-range hybrid HISS and plain r²SCAN. Each has its own band edges and its own curves, along the line between the two charges' minima. A small v is a vacancy. These missed their lab check: half of 16 in HSE06 were 0.12 to 2.3 eV where the measured activation energy is under 0.09, so a high one doesn't show that the real capture is slow."], "members": [{"member": "La_Al–v_O", "DD-r²SCAN": 0.02}, {"member": "La_Al–H_i", "note": "Its own record has further notes. DD-r²SCAN's rests on an extended curve.", "DD-r²SCAN": 0.05}, {"member": "C_Al–La_Al", "note": "Its own record has further notes. DD-r²SCAN's rests on an extended curve.", "DD-r²SCAN": 0.04}, {"member": "C_O–La_Al", "note": "Its own record has further notes. In C_O–La_Al(+3), C has left its site. In C_O–La_Al(+2), C has left its site. Its +3 is a form that was reached from a neighbouring charge, 1.64 eV (20% of the gap) under the search's, and other members may have such a form uncounted.", "r²SCAN": 0.0}, {"member": "F_O–La_Al", "note": "Its own record has further notes. DD-r²SCAN's rests on an extended curve.", "DD-r²SCAN": 0.05}, {"member": "La_Al–Si_Al", "note": "Its own record has further notes. HSE06's and DD-r²SCAN's rest on an extended curve.", "DD-r²SCAN": 0.05}, {"member": "La_Al–Zn_Al", "note": "Its own record has further notes. DD-r²SCAN's rests on an extended curve.", "DD-r²SCAN": 0.04}, {"member": "Ge_Al–La_Al", "note": "Its own record has further notes. HSE06's and DD-r²SCAN's rest on an extended curve.", "DD-r²SCAN": 0.05}, {"member": "La_Al–Zr_Al", "note": "Its own record has further notes. HSE06's and DD-r²SCAN's rest on an extended curve.", "DD-r²SCAN": 0.05}, {"member": "Hf_Al–La_Al", "note": "Its own record has further notes. HSE06's and DD-r²SCAN's rest on an extended curve.", "DD-r²SCAN": 0.05}]}]}